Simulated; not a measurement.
{"formula": "C6H15BrN3NaO3", "space_group": "P31c", "property": "infrared spectrum", "method": {"name": "r²SCAN+rVV10, from the harmonic vibrations at Γ and the Born charges, with the response to a field in r²SCAN", "program": "dft", "known_error": "In our tests of r²SCAN on 200 measured infrared and Raman lines of 41 crystals, half of the frequencies were within 1.6% and nine in ten within 7%, soft ones worst, but no intensity was compared with a measurement."}, "notes": ["By symmetry, the optical modes are 28A1 + 57E, seen in both Raman and infrared spectra; and 29A2, seen in neither.", "Only a few kinds of bond are examined in naming a mode's motion, so it may also stretch others.", "The lines are at their harmonic, transverse frequencies. Stability away from Γ wasn't calculated. Intensities are areas, averaged over directions and for a mole of the formula as it's written. A relative one has the largest as 100, and is null where symmetry forbids the line. Brackets give the direction of the field that is absorbed. Only the main shares of the kinetic energy are given.", "Harmonic stretches of bonds to H lie several per cent above the real ones.", "The remaining notes are on the crystal's structure and ground state.", "The gap in r²SCAN+rVV10 is typically 20 to 30% too narrow, by our tests."], "structure": {"cell": {"a": 7.984, "c": 8.732}, "sites": [["Na", "2b", "1/3", "2/3", -0.0035], ["C", "6c", 0.1402, 0.4986, 0.4018], ["C", "6c", 0.1619, 0.6909, 0.3509], ["O", "6c", 0.1317, 0.6867, 0.1893], ["N", "6c", 0.0505, 0.3904, 0.8583], ["H", "6c", 0.0565, 0.2695, 0.886], ["H", "6c", 0.0601, 0.4, 0.7422], ["H", "6c", 0.0493, 0.708, 0.4087], ["H", "6c", 0.0913, 0.781, 0.166], ["H", "6c", 0.1461, 0.5043, 0.5274], ["Br", "2a", 0, 0, 0.1014]], "relaxed_in": "r²SCAN+rVV10", "starting_structure": "a measured one from the Crystallography Open Database"}, "values": {"infrared_active_lines": 85, "strongest_line_cm-1": 3458, "its_intensity_km_per_mol": 3545, "total_intensity_km_per_mol": 8265, "highest_polar_longitudinal_frequency_cm-1": 3524, "lines": [{"frequency_cm-1": 53, "symmetry": "E (⊥ c)", "relative_intensity": 0, "raman_active": true, "kinetic_energy": "C 43%, N 25%", "motion": "shifts C₆H₁₅O₃N₃ groups"}, {"frequency_cm-1": 71, "symmetry": "A1 (∥ c)", "relative_intensity": 0, "raman_active": true, "kinetic_energy": "Br 66%"}, {"frequency_cm-1": 73, "symmetry": "A2", "relative_intensity": null, "raman_active": false, "kinetic_energy": "Br 89%"}, {"frequency_cm-1": 85, "symmetry": "E (⊥ c)", "relative_intensity": 0, "raman_active": true, "kinetic_energy": "Br 81%"}, {"frequency_cm-1": 99, "symmetry": "E (⊥ c)", "relative_intensity": 0, "raman_active": true, "kinetic_energy": "Br 32%, C 25%, N 21%"}, {"frequency_cm-1": 106, "symmetry": "A1 (∥ c)", "relative_intensity": 0, "raman_active": true, "kinetic_energy": "N 40%, O 21%, C 20%", "motion": "turns C₆H₁₅O₃N₃ groups"}, {"frequency_cm-1": 107, "symmetry": "E (⊥ c)", "relative_intensity": 0, "raman_active": true, "kinetic_energy": "Br 29%, N 22%, O 22%"}, {"frequency_cm-1": 107, "symmetry": "A2", "relative_intensity": null, "raman_active": false, "kinetic_energy": "N 30%, O 21%, C 20%", "motion": "turns C₆H₁₅O₃N₃ groups"}, {"frequency_cm-1": 125, "symmetry": "E (⊥ c)", "relative_intensity": 0, "raman_active": true, "kinetic_energy": "O 38%, N 24%, C 16%"}, {"frequency_cm-1": 128, "symmetry": "A2", "relative_intensity": null, "raman_active": false, "kinetic_energy": "C 43%, O 32%", "motion": "shifts C₆H₁₅O₃N₃ groups"}, {"frequency_cm-1": 156, "symmetry": "E (⊥ c)", "relative_intensity": 0, "raman_active": true, "kinetic_energy": "Na 45%, N 19%, O 15%"}, {"frequency_cm-1": 169, "symmetry": "A2", "relative_intensity": null, "raman_active": false, "kinetic_energy": "N 42%, Na 39%"}, {"frequency_cm-1": 170, "symmetry": "E (⊥ c)", "relative_intensity": 1, "raman_active": true, "kinetic_energy": "O 28%, N 26%, Na 20%", "motion": "bends C₆H₁₅O₃N₃ groups"}, {"frequency_cm-1": 195, "symmetry": "A1 (∥ c)", "relative_intensity": 0, "raman_active": true, "kinetic_energy": "Na 69%, O 18%"}, {"frequency_cm-1": 203, "symmetry": "E (⊥ c)", "relative_intensity": 0, "raman_active": true, "kinetic_energy": "Na 47%, O 22%"}, {"frequency_cm-1": 221, "symmetry": "E (⊥ c)", "relative_intensity": 1, "raman_active": true, "kinetic_energy": "Na 34%, O 33%", "motion": "bends C₆H₁₅O₃N₃ groups"}, {"frequency_cm-1": 227, "symmetry": "A2", "relative_intensity": null, "raman_active": false, "kinetic_energy": "Na 32%, H 28%, N 20%", "motion": "bends C₆H₁₅O₃N₃ groups"}, {"frequency_cm-1": 230, "symmetry": "A1 (∥ c)", "relative_intensity": 1, "raman_active": true, "kinetic_energy": "N 39%, H 32%, O 18%", "motion": "bends C₆H₁₅O₃N₃ groups"}, {"frequency_cm-1": 261, "symmetry": "E (⊥ c)", "relative_intensity": 0, "raman_active": true, "kinetic_energy": "O 48%, H 25%", "motion": "bends C₆H₁₅O₃N₃ groups"}, {"frequency_cm-1": 269, "symmetry": "A2", "relative_intensity": null, "raman_active": false, "kinetic_energy": "O 77%", "motion": "bends C₆H₁₅O₃N₃ groups"}, {"frequency_cm-1": 273, "symmetry": "E (⊥ c)", "relative_intensity": 0, "raman_active": true, "kinetic_energy": "O 49%, H 16%", "motion": "bends C₆H₁₅O₃N₃ groups"}, {"frequency_cm-1": 275, "symmetry": "A1 (∥ c)", "relative_intensity": 0, "raman_active": true, "kinetic_energy": "O 62%", "motion": "bends C₆H₁₅O₃N₃ groups"}, {"frequency_cm-1": 285, "symmetry": "E (⊥ c)", "relative_intensity": 0, "raman_active": true, "kinetic_energy": "N 35%, H 30%, O 24%", "motion": "bends C₆H₁₅O₃N₃ groups"}, {"frequency_cm-1": 288, "symmetry": "E (⊥ c)", "relative_intensity": 2, "raman_active": true, "kinetic_energy": "N 35%, H 33%, O 27%", "motion": "bends C₆H₁₅O₃N₃ groups"}, {"frequency_cm-1": 299, "symmetry": "A1 (∥ c)", "relative_intensity": 1, "raman_active": true, "kinetic_energy": "O 60%, H 22%, N 16%", "motion": "bends C₆H₁₅O₃N₃ groups"}, {"frequency_cm-1": 308, "symmetry": "A2", "relative_intensity": null, "raman_active": false, "kinetic_energy": "O 62%, N 15%", "motion": "bends C₆H₁₅O₃N₃ groups"}, {"frequency_cm-1": 357, "symmetry": "E (⊥ c)", "relative_intensity": 1, "raman_active": true, "kinetic_energy": "O 32%, H 31%, N 20%", "motion": "bends C₆H₁₅O₃N₃ groups"}, {"frequency_cm-1": 368, "symmetry": "E (⊥ c)", "relative_intensity": 0, "raman_active": true, "kinetic_energy": "O 35%, N 24%, H 21%", "motion": "bends C₆H₁₅O₃N₃ groups"}, {"frequency_cm-1": 389, "symmetry": "A1 (∥ c)", "relative_intensity": 5, "raman_active": true, "kinetic_energy": "H 66%, N 18%", "motion": "bends C₆H₁₅O₃N₃ groups"}, {"frequency_cm-1": 390, "symmetry": "E (⊥ c)", "relative_intensity": 5, "raman_active": true, "kinetic_energy": "H 45%, N 42%", "motion": "bends C₆H₁₅O₃N₃ groups"}, {"frequency_cm-1": 398, "symmetry": "A2", "relative_intensity": null, "raman_active": false, "kinetic_energy": "H 72%", "motion": "bends C₆H₁₅O₃N₃ groups"}, {"frequency_cm-1": 404, "symmetry": "E (⊥ c)", "relative_intensity": 2, "raman_active": true, "kinetic_energy": "H 43%, N 41%", "motion": "bends C₆H₁₅O₃N₃ groups"}, {"frequency_cm-1": 496, "symmetry": "E (⊥ c)", "relative_intensity": 0, "raman_active": true, "kinetic_energy": "C 60%, H 16%", "motion": "bends C₆H₁₅O₃N₃ groups"}, {"frequency_cm-1": 502, "symmetry": "E (⊥ c)", "relative_intensity": 2, "raman_active": true, "kinetic_energy": "C 59%, H 16%", "motion": "bends C₆H₁₅O₃N₃ groups"}, {"frequency_cm-1": 510, "symmetry": "A1 (∥ c)", "relative_intensity": 0, "raman_active": true, "kinetic_energy": "N 57%, H 21%, C 20%", "motion": "bends C₆H₁₅O₃N₃ groups"}, {"frequency_cm-1": 513, "symmetry": "A2", "relative_intensity": null, "raman_active": false, "kinetic_energy": "N 56%, H 24%, C 19%", "motion": "bends C₆H₁₅O₃N₃ groups"}, {"frequency_cm-1": 545, "symmetry": "A1 (∥ c)", "relative_intensity": 0, "raman_active": true, "kinetic_energy": "C 47%, H 32%", "motion": "bends C₆H₁₅O₃N₃ groups"}, {"frequency_cm-1": 552, "symmetry": "A2", "relative_intensity": null, "raman_active": false, "kinetic_energy": "C 47%, H 36%", "motion": "bends C₆H₁₅O₃N₃ groups"}, {"frequency_cm-1": 561, "symmetry": "A2", "relative_intensity": null, "raman_active": false, "kinetic_energy": "H 80%", "motion": "bends C₆H₁₅O₃N₃ groups"}, {"frequency_cm-1": 579, "symmetry": "A1 (∥ c)", "relative_intensity": 0, "raman_active": true, "kinetic_energy": "H 85%", "motion": "bends C₆H₁₅O₃N₃ groups"}, {"frequency_cm-1": 580, "symmetry": "E (⊥ c)", "relative_intensity": 4, "raman_active": true, "kinetic_energy": "H 94%", "motion": "bends C₆H₁₅O₃N₃ groups"}, {"frequency_cm-1": 596, "symmetry": "E (⊥ c)", "relative_intensity": 3, "raman_active": true, "kinetic_energy": "H 94%", "motion": "bends C₆H₁₅O₃N₃ groups"}, {"frequency_cm-1": 745, "symmetry": "E (⊥ c)", "relative_intensity": 0, "raman_active": true, "kinetic_energy": "C 58%, H 23%, O 18%", "motion": "bends C₆H₁₅O₃N₃ groups"}, {"frequency_cm-1": 749, "symmetry": "E (⊥ c)", "relative_intensity": 0, "raman_active": true, "kinetic_energy": "C 60%, H 22%, O 17%", "motion": "bends C₆H₁₅O₃N₃ groups"}, {"frequency_cm-1": 778, "symmetry": "A1 (∥ c)", "relative_intensity": 2, "raman_active": true, "kinetic_energy": "C 45%, O 33%, H 22%"}, {"frequency_cm-1": 787, "symmetry": "A2", "relative_intensity": null, "raman_active": false, "kinetic_energy": "C 47%, O 32%, H 21%"}, {"frequency_cm-1": 863, "symmetry": "E (⊥ c)", "relative_intensity": 0, "raman_active": true, "kinetic_energy": "C 61%, H 26%"}, {"frequency_cm-1": 867, "symmetry": "E (⊥ c)", "relative_intensity": 0, "raman_active": true, "kinetic_energy": "C 62%, H 26%"}, {"frequency_cm-1": 921, "symmetry": "A2", "relative_intensity": null, "raman_active": false, "kinetic_energy": "C 77%", "motion": "bends C₆H₁₅O₃N₃ groups"}, {"frequency_cm-1": 924, "symmetry": "A1 (∥ c)", "relative_intensity": 2, "raman_active": true, "kinetic_energy": "C 77%", "motion": "bends C₆H₁₅O₃N₃ groups"}, {"frequency_cm-1": 942, "symmetry": "E (⊥ c)", "relative_intensity": 0, "raman_active": true, "kinetic_energy": "C 39%, H 30%, O 21%"}, {"frequency_cm-1": 949, "symmetry": "E (⊥ c)", "relative_intensity": 0, "raman_active": true, "kinetic_energy": "C 40%, H 31%, O 21%"}, {"frequency_cm-1": 990, "symmetry": "E (⊥ c)", "relative_intensity": 2, "raman_active": true, "kinetic_energy": "H 50%, N 24%, C 21%", "motion": "bends C₆H₁₅O₃N₃ groups"}, {"frequency_cm-1": 994, "symmetry": "A1 (∥ c)", "relative_intensity": 4, "raman_active": true, "kinetic_energy": "H 58%, N 23%", "motion": "bends C₆H₁₅O₃N₃ groups"}, {"frequency_cm-1": 1001, "symmetry": "E (⊥ c)", "relative_intensity": 16, "raman_active": true, "kinetic_energy": "H 53%, N 25%, C 19%", "motion": "bends C₆H₁₅O₃N₃ groups"}, {"frequency_cm-1": 1011, "symmetry": "A2", "relative_intensity": null, "raman_active": false, "kinetic_energy": "H 63%, N 22%", "motion": "bends C₆H₁₅O₃N₃ groups"}, {"frequency_cm-1": 1043, "symmetry": "A1 (∥ c)", "relative_intensity": 1, "raman_active": true, "kinetic_energy": "H 53%, C 45%"}, {"frequency_cm-1": 1050, "symmetry": "A2", "relative_intensity": null, "raman_active": false, "kinetic_energy": "H 53%, C 44%"}, {"frequency_cm-1": 1074, "symmetry": "E (⊥ c)", "relative_intensity": 1, "raman_active": true, "kinetic_energy": "C 44%, H 43%"}, {"frequency_cm-1": 1081, "symmetry": "E (⊥ c)", "relative_intensity": 0, "raman_active": true, "kinetic_energy": "C 46%, H 41%"}, {"frequency_cm-1": 1083, "symmetry": "A1 (∥ c)", "relative_intensity": 5, "raman_active": true, "kinetic_energy": "C 49%, H 34%"}, {"frequency_cm-1": 1089, "symmetry": "A2", "relative_intensity": null, "raman_active": false, "kinetic_energy": "C 45%, H 36%, O 16%"}, {"frequency_cm-1": 1140, "symmetry": "E (⊥ c)", "relative_intensity": 0, "raman_active": true, "kinetic_energy": "H 51%, C 37%", "motion": "bends C₆H₁₅O₃N₃ groups"}, {"frequency_cm-1": 1145, "symmetry": "E (⊥ c)", "relative_intensity": 0, "raman_active": true, "kinetic_energy": "H 52%, C 37%", "motion": "bends C₆H₁₅O₃N₃ groups"}, {"frequency_cm-1": 1161, "symmetry": "A2", "relative_intensity": null, "raman_active": false, "kinetic_energy": "H 52%, C 35%", "motion": "bends C₆H₁₅O₃N₃ groups"}, {"frequency_cm-1": 1165, "symmetry": "A1 (∥ c)", "relative_intensity": 2, "raman_active": true, "kinetic_energy": "H 51%, C 35%", "motion": "bends C₆H₁₅O₃N₃ groups"}, {"frequency_cm-1": 1203, "symmetry": "A2", "relative_intensity": null, "raman_active": false, "kinetic_energy": "H 53%, C 42%", "motion": "bends C₆H₁₅O₃N₃ groups"}, {"frequency_cm-1": 1206, "symmetry": "A1 (∥ c)", "relative_intensity": 1, "raman_active": true, "kinetic_energy": "H 62%, C 36%", "motion": "bends C₆H₁₅O₃N₃ groups"}, {"frequency_cm-1": 1227, "symmetry": "A2", "relative_intensity": null, "raman_active": false, "kinetic_energy": "H 61%, C 34%", "motion": "bends C₆H₁₅O₃N₃ groups"}, {"frequency_cm-1": 1230, "symmetry": "E (⊥ c)", "relative_intensity": 0, "raman_active": true, "kinetic_energy": "H 70%, C 26%", "motion": "bends C₆H₁₅O₃N₃ groups"}, {"frequency_cm-1": 1232, "symmetry": "E (⊥ c)", "relative_intensity": 0, "raman_active": true, "kinetic_energy": "H 68%, C 28%", "motion": "bends C₆H₁₅O₃N₃ groups"}, {"frequency_cm-1": 1234, "symmetry": "A1 (∥ c)", "relative_intensity": 0, "raman_active": true, "kinetic_energy": "H 54%, C 40%", "motion": "bends C₆H₁₅O₃N₃ groups"}, {"frequency_cm-1": 1260, "symmetry": "E (⊥ c)", "relative_intensity": 0, "raman_active": true, "kinetic_energy": "H 86%", "motion": "bends C₆H₁₅O₃N₃ groups"}, {"frequency_cm-1": 1272, "symmetry": "E (⊥ c)", "relative_intensity": 0, "raman_active": true, "kinetic_energy": "H 85%", "motion": "bends C₆H₁₅O₃N₃ groups"}, {"frequency_cm-1": 1324, "symmetry": "A1 (∥ c)", "relative_intensity": 2, "raman_active": true, "kinetic_energy": "H 74%, C 23%", "motion": "bends C₆H₁₅O₃N₃ groups"}, {"frequency_cm-1": 1325, "symmetry": "E (⊥ c)", "relative_intensity": 0, "raman_active": true, "kinetic_energy": "H 72%, C 25%", "motion": "bends C₆H₁₅O₃N₃ groups"}, {"frequency_cm-1": 1330, "symmetry": "E (⊥ c)", "relative_intensity": 0, "raman_active": true, "kinetic_energy": "H 66%, C 31%", "motion": "bends C₆H₁₅O₃N₃ groups"}, {"frequency_cm-1": 1332, "symmetry": "A2", "relative_intensity": null, "raman_active": false, "kinetic_energy": "H 68%, C 30%", "motion": "bends C₆H₁₅O₃N₃ groups"}, {"frequency_cm-1": 1345, "symmetry": "E (⊥ c)", "relative_intensity": 0, "raman_active": true, "kinetic_energy": "H 75%, C 21%", "motion": "bends C₆H₁₅O₃N₃ groups"}, {"frequency_cm-1": 1346, "symmetry": "A1 (∥ c)", "relative_intensity": 3, "raman_active": true, "kinetic_energy": "H 78%, C 21%", "motion": "bends C₆H₁₅O₃N₃ groups"}, {"frequency_cm-1": 1348, "symmetry": "A2", "relative_intensity": null, "raman_active": false, "kinetic_energy": "H 80%, C 18%", "motion": "bends C₆H₁₅O₃N₃ groups"}, {"frequency_cm-1": 1354, "symmetry": "E (⊥ c)", "relative_intensity": 1, "raman_active": true, "kinetic_energy": "H 74%, C 23%", "motion": "bends C₆H₁₅O₃N₃ groups"}, {"frequency_cm-1": 1406, "symmetry": "A2", "relative_intensity": null, "raman_active": false, "kinetic_energy": "H 76%, C 18%", "motion": "bends C₆H₁₅O₃N₃ groups"}, {"frequency_cm-1": 1410, "symmetry": "A1 (∥ c)", "relative_intensity": 0, "raman_active": true, "kinetic_energy": "H 79%, C 16%", "motion": "bends C₆H₁₅O₃N₃ groups"}, {"frequency_cm-1": 1412, "symmetry": "E (⊥ c)", "relative_intensity": 1, "raman_active": true, "kinetic_energy": "H 74%, C 21%", "motion": "bends C₆H₁₅O₃N₃ groups"}, {"frequency_cm-1": 1417, "symmetry": "E (⊥ c)", "relative_intensity": 0, "raman_active": true, "kinetic_energy": "H 73%, C 23%", "motion": "bends C₆H₁₅O₃N₃ groups"}, {"frequency_cm-1": 1440, "symmetry": "E (⊥ c)", "relative_intensity": 0, "raman_active": true, "kinetic_energy": "H 62%, C 32%", "motion": "bends C₆H₁₅O₃N₃ groups"}, {"frequency_cm-1": 1446, "symmetry": "A1 (∥ c)", "relative_intensity": 0, "raman_active": true, "kinetic_energy": "H 71%, C 24%", "motion": "bends C₆H₁₅O₃N₃ groups"}, {"frequency_cm-1": 1452, "symmetry": "E (⊥ c)", "relative_intensity": 0, "raman_active": true, "kinetic_energy": "H 66%, C 29%", "motion": "bends C₆H₁₅O₃N₃ groups"}, {"frequency_cm-1": 1452, "symmetry": "A2", "relative_intensity": null, "raman_active": false, "kinetic_energy": "H 72%, C 22%", "motion": "bends C₆H₁₅O₃N₃ groups"}, {"frequency_cm-1": 1602, "symmetry": "A1 (∥ c)", "relative_intensity": 4, "raman_active": true, "kinetic_energy": "H 92%", "motion": "bends C₆H₁₅O₃N₃ groups"}, {"frequency_cm-1": 1607, "symmetry": "E (⊥ c)", "relative_intensity": 2, "raman_active": true, "kinetic_energy": "H 92%", "motion": "bends C₆H₁₅O₃N₃ groups"}, {"frequency_cm-1": 1608, "symmetry": "E (⊥ c)", "relative_intensity": 1, "raman_active": true, "kinetic_energy": "H 92%", "motion": "bends C₆H₁₅O₃N₃ groups"}, {"frequency_cm-1": 1618, "symmetry": "A2", "relative_intensity": null, "raman_active": false, "kinetic_energy": "H 92%", "motion": "bends C₆H₁₅O₃N₃ groups"}, {"frequency_cm-1": 2996, "symmetry": "E (⊥ c)", "relative_intensity": 0, "raman_active": true, "kinetic_energy": "H 93%", "motion": "stretches C–H"}, {"frequency_cm-1": 2997, "symmetry": "E (⊥ c)", "relative_intensity": 2, "raman_active": true, "kinetic_energy": "H 93%", "motion": "stretches C–H"}, {"frequency_cm-1": 3000, "symmetry": "A1 (∥ c)", "relative_intensity": 0, "raman_active": true, "kinetic_energy": "H 92%", "motion": "stretches C–H"}, {"frequency_cm-1": 3001, "symmetry": "A2", "relative_intensity": null, "raman_active": false, "kinetic_energy": "H 92%", "motion": "stretches C–H"}, {"frequency_cm-1": 3006, "symmetry": "E (⊥ c)", "relative_intensity": 0, "raman_active": true, "kinetic_energy": "H 92%", "motion": "stretches C–H"}, {"frequency_cm-1": 3007, "symmetry": "E (⊥ c)", "relative_intensity": 1, "raman_active": true, "kinetic_energy": "H 92%", "motion": "stretches C–H"}, {"frequency_cm-1": 3017, "symmetry": "A1 (∥ c)", "relative_intensity": 5, "raman_active": true, "kinetic_energy": "H 92%", "motion": "stretches C–H"}, {"frequency_cm-1": 3020, "symmetry": "A2", "relative_intensity": null, "raman_active": false, "kinetic_energy": "H 92%", "motion": "stretches C–H"}, {"frequency_cm-1": 3427, "symmetry": "E (⊥ c)", "relative_intensity": 2, "raman_active": true, "kinetic_energy": "H 95%", "motion": "stretches N–H symmetrically"}, {"frequency_cm-1": 3427, "symmetry": "E (⊥ c)", "relative_intensity": 0, "raman_active": true, "kinetic_energy": "H 95%", "motion": "stretches N–H symmetrically"}, {"frequency_cm-1": 3428, "symmetry": "A1 (∥ c)", "relative_intensity": 2, "raman_active": true, "kinetic_energy": "H 95%", "motion": "stretches N–H symmetrically"}, {"frequency_cm-1": 3431, "symmetry": "A2", "relative_intensity": null, "raman_active": false, "kinetic_energy": "H 95%", "motion": "stretches N–H symmetrically"}, {"frequency_cm-1": 3456, "symmetry": "E (⊥ c)", "relative_intensity": 8, "raman_active": true, "kinetic_energy": "H 94%", "motion": "stretches O–H"}, {"frequency_cm-1": 3458, "symmetry": "E (⊥ c)", "relative_intensity": 100, "raman_active": true, "kinetic_energy": "H 94%", "motion": "stretches O–H"}, {"frequency_cm-1": 3499, "symmetry": "A1 (∥ c)", "relative_intensity": 18, "raman_active": true, "kinetic_energy": "H 94%", "motion": "stretches O–H"}, {"frequency_cm-1": 3499, "symmetry": "A2", "relative_intensity": null, "raman_active": false, "kinetic_energy": "H 94%", "motion": "stretches O–H"}, {"frequency_cm-1": 3519, "symmetry": "E (⊥ c)", "relative_intensity": 0, "raman_active": true, "kinetic_energy": "H 92%", "motion": "stretches N–H antisymmetrically"}, {"frequency_cm-1": 3520, "symmetry": "E (⊥ c)", "relative_intensity": 2, "raman_active": true, "kinetic_energy": "H 92%", "motion": "stretches N–H antisymmetrically"}, {"frequency_cm-1": 3522, "symmetry": "A2", "relative_intensity": null, "raman_active": false, "kinetic_energy": "H 92%", "motion": "stretches N–H antisymmetrically"}, {"frequency_cm-1": 3523, "symmetry": "A1 (∥ c)", "relative_intensity": 0, "raman_active": true, "kinetic_energy": "H 92%", "motion": "stretches N–H antisymmetrically"}]}, "ground_state": {"method": "r²SCAN+rVV10", "program": "dft", "energy_above_hull_meV_per_atom": 130, "magnetic_order": "none"}, "notes_on_the_results": {"notes": ["The Born charges, as means over directions and each element's atoms, are 1.11 for Na, 0.45 for C, −1.09 for O, −0.79 for N, 0.20 for H and −1.19 for Br. A line's dipole needn't follow from the mean Born charges, since their principal values run from 0.13 to 1.16 for C, from −1.73 to −0.66 for O, from −1.07 to −0.51 for N and from −0.22 to 1.19 for H."]}, "run_times": {"this_property": ["r²SCAN+rVV10 finite-difference Γ-point phonons with their ground state (58 atoms, 3×3×3 k-mesh): 5.7 min on 16 vCPUs (AMD EPYC).", "r²SCAN DFPT permittivity and Born charges with their ground state (58 atoms, 3×3×3 k-mesh, further k-points of its own for the field's response): 21 s on 16 vCPUs (AMD EPYC).", "Together these used 97 vCPU-minutes."]}}